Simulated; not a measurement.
{"formula": "Y2Cr2C3", "space_group": "C2/m", "property": "phonon spectrum", "method": {"name": "harmonic phonons by finite displacements in r²SCAN", "program": "The DFT code for the forces and phonopy 4.13 for the interpolation, with our own scripts for the force constants and sums", "known_error": "In our tests on crystals that r²SCAN makes magnetic metals, the highest optical frequency at Γ, without any longitudinal shift, was typically 4% from the measured one and at worst 19% (12 crystals), but it gave a stable ferromagnet (hcp Co) a large imaginary mode in two programs."}, "notes": ["The force constants are from frozen waves at 14 distinct wavevectors, on a superlattice that is at least 11 Å across.", "The electrons are smeared by 0.15 eV, which weakens any anomaly that comes from the Fermi surface.", "The sums over the modes are given whether or not the crystal survives to each temperature, and leave out anharmonicity, thermal expansion, the electrons' part and the spins' part.", "The k-points can move a metal's low modes far: in our tests a denser mesh raised one by half in one metal, and made a large imaginary one real in another.", "The spectrum is that of this magnetic state, and weak moments that the real metal lacks could hide an instability.", "An instability that the Fermi surface causes between the calculated wavevectors could be missed, as could a weak one to a uniform strain.", "The Debye temperature is that of a Debye spectrum with the same mean frequency, and can lie far from the usual one, which rests on the sound waves.", "The dispersion's lines are in the reciprocal axes of the conventional cell, and run from Γ up to the wave that doubles the primitive cell. A point with * is interpolated, which is least sure for the lowest branches, and can make a real mode imaginary.", "Wavevectors q are in the reciprocal axes of the conventional cell.", "The remaining notes are on the crystal's structure and ground state.", "r²SCAN can give a metal moments that are too large, or that the real one lacks, and can choose the wrong order."], "values": {"has_imaginary_modes": false, "highest_frequency_cm-1": 703, "optical_frequencies_at_gamma_cm-1": [145, 173, 183, 200, 208, 232, 288, 289, 370, 389, 453, 504, 525, 555, 566, 572, 585, 653], "frequencies_at_zone_boundary_cm-1": {"q = (0, 0, 1/2)": [70, 107, 130, 138, 147, 175, 178, 183, 221, 266, 284, 333, 346, 436, 508, 529, 554, 561, 562, 570, 643], "q = (1, 0, 1/2)": [88, 98, 122, 150, 161, 168, 185, 216, 227, 276, 304, 309, 369, 462, 486, 509, 547, 563, 590, 593, 652], "q = (1/2, 1/2, 0)": [98, 122, 167, 170, 193, 195, 204, 226, 244, 260, 303, 366, 374, 388, 498, 518, 548, 562, 591, 607, 703], "q = (1, 0, 0)": [99, 118, 128, 146, 152, 162, 162, 207, 231, 280, 289, 302, 384, 468, 505, 518, 530, 530, 571, 578, 660], "q = (1/2, 1/2, 1/2)": [107, 121, 147, 171, 174, 202, 209, 222, 238, 246, 294, 372, 374, 396, 497, 546, 558, 574, 582, 586, 703]}, "dispersion_cm-1": {"(ζ, 0, 0)": {"ζ = 0": [0, 0, 0, 145, 173, 183, 200, 208, 232, 288, 289, 370, 389, 453, 504, 525, 555, 566, 572, 585, 653], "ζ = 1/4*": [36, 38, 53, 144, 170, 181, 198, 204, 234, 287, 287, 353, 405, 445, 504, 525, 549, 570, 573, 586, 653], "ζ = 1/2": [70, 74, 100, 140, 161, 176, 194, 198, 236, 282, 285, 333, 410, 443, 504, 525, 540, 564, 572, 586, 655], "ζ = 3/4*": [99, 100, 130, 135, 149, 167, 180, 202, 234, 281, 282, 316, 392, 460, 505, 521, 533, 543, 571, 580, 658], "ζ = 1": [99, 118, 128, 146, 152, 162, 162, 207, 231, 280, 289, 302, 384, 468, 505, 518, 530, 530, 571, 578, 660]}, "(0, ζ, 0)": {"ζ = 0": [0, 0, 0, 145, 173, 183, 200, 208, 232, 288, 289, 370, 389, 453, 504, 525, 555, 566, 572, 585, 653], "ζ = 1/4*": [78, 101, 136, 164, 166, 192, 198, 225, 227, 283, 301, 371, 388, 420, 513, 516, 531, 563, 576, 606, 679], "ζ = 1/2": [99, 133, 167, 173, 184, 198, 202, 227, 239, 268, 296, 367, 373, 390, 498, 520, 552, 559, 596, 604, 703], "ζ = 3/4*": [116, 126, 139, 147, 177, 180, 200, 204, 241, 260, 301, 330, 374, 435, 500, 528, 532, 548, 572, 597, 685], "ζ = 1": [99, 118, 128, 146, 152, 162, 162, 207, 231, 280, 289, 302, 384, 468, 505, 518, 530, 530, 571, 578, 660]}, "(0, 0, ζ)": {"ζ = 0": [0, 0, 0, 145, 173, 183, 200, 208, 232, 288, 289, 370, 389, 453, 504, 525, 555, 566, 572, 585, 653], "ζ = 1/8*": [25, 31, 54, 145, 169, 182, 195, 209, 229, 286, 287, 366, 384, 449, 505, 526, 555, 566, 571, 582, 649], "ζ = 1/4*": [47, 62, 103, 142, 158, 179, 188, 207, 223, 277, 286, 357, 369, 442, 506, 529, 557, 563, 565, 576, 645], "ζ = 3/8*": [64, 90, 136, 139, 143, 176, 181, 192, 222, 268, 284, 345, 349, 437, 507, 530, 556, 559, 564, 572, 643], "ζ = 1/2": [70, 107, 130, 138, 147, 175, 178, 183, 221, 266, 284, 333, 346, 436, 508, 529, 554, 561, 562, 570, 643]}}, "density_of_states": {"bin_width_cm-1": 40, "percent_of_modes": [0, 1, 6, 10, 15, 10, 5, 6, 3, 7, 3, 1, 6, 10, 11, 2, 2, 2]}, "mean_frequency_cm-1": 343, "mean_frequency_by_element_cm-1": {"Y": 166, "Cr": 294, "C": 493}, "debye_temperature_of_the_mean_frequency_K": 657, "widest_gap_cm-1": 33, "branch_groups": [{"branches": 20, "range_cm-1": [0, 610], "kinetic_energy_percent": {"C": 41, "Y": 30, "Cr": 29}}, {"branches": 1, "range_cm-1": [643, 703], "kinetic_energy_percent": {"C": 88, "Cr": 11}}], "zero_point_energy_meV_per_atom": 63.7, "vibrational_free_energy_meV_per_atom": {"50 K": 64, "100 K": 62, "200 K": 53, "298 K": 37, "600 K": -50, "1000 K": -222}, "vibrational_entropy_J_per_K_mol_atoms": {"50 K": 1.0, "100 K": 4.5, "200 K": 12.6, "298 K": 19.7, "600 K": 34.8, "1000 K": 47.0}, "isochoric_heat_capacity_J_per_K_mol_atoms": {"50 K": 2.6, "100 K": 8.1, "200 K": 15.5, "298 K": 19.4, "600 K": 23.3, "1000 K": 24.3}, "isochoric_specific_heat_at_298_K_J_per_g_K": 0.428, "mean_on_site_force_constant_N_per_m": {"Y": 164, "Cr": 316, "C": 185}, "rms_displacement_along_one_axis_at_298_K_Å": {"Y": 0.066, "Cr": 0.061, "C": 0.077}, "rms_displacement_along_one_axis_at_0_K_Å": {"Y": 0.036, "Cr": 0.037, "C": 0.058}, "rms_displacement_by_axis_at_298_K_Å": {"Y": {"a": 0.072, "b": 0.066, "c": 0.062}, "Cr": {"a": 0.054, "b": 0.065, "c": 0.061}, "C": {"a": 0.088, "b": 0.073, "c": 0.074}}}, "structure": {"cell": {"a": 10.409, "b": 3.398, "c": 5.547, "beta": 105.75}, "sites": [["Y", "4i", 0.3943, 0, 0.6824], ["Cr", "4i", 0.1562, 0, 0.8906], ["C", "2a", 0, 0, 0], ["C", "4i", 0.2874, 0, 0.2276]], "relaxed_in": "r²SCAN", "starting_structure": "a calculated one from the Materials Project"}, "ground_state": {"method": "r²SCAN", "program": "dft", "energy_above_hull_meV_per_atom": 0, "magnetic_order": "antiferromagnetic"}, "notes_on_the_results": {"notes": ["The zone's boundary is listed only where a wave doubles the cell. The softest mode there has 56% of its kinetic energy on Y, 34% on Cr and 11% on C, and moves the atoms mostly along b.", "The forces are those of its calculated antiferromagnetic order at 0 K."]}, "run_times": {"this_property": ["r²SCAN single point, 135 runs (spin-polarised): from 42 s (14 atoms, 512 k-points) to 26 min (56 atoms, 128 k-points) on 16 vCPUs, summing to 13 h.", "phonopy, phonon spectrum and thermal properties from given force constants (7 atoms): 3 s on 4 vCPUs (AMD EPYC).", "phonopy, phonon density of states from given force constants (7 atoms): 3 s on 4 vCPUs (AMD EPYC).", "phonopy, phonon dispersion from given force constants (7 atoms): 2 s on 4 vCPUs (AMD EPYC).", "Together these used 202 vCPU-hours."]}}